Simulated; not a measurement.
{"formula": "Sc6IrSb2", "space_group": "P-62m", "property": "relaxed structure and formation energy", "method": {"name": "r²SCAN", "program": "dft", "known_error": "On compounds other than oxides and halides in our tests, it missed measured formation enthalpies by 0.06 eV per atom and volumes by 1.6% on average. Its competing phases and elements may have used one too. Put on one zero, their energies agreed within 0.13 meV per atom in nine of ten, but about one magnetic run in fifty ended in another state."}, "notes": ["A learned potential took the relaxation's first steps, and DFT finished it. No distortion of lower symmetry was looked for, except any that an order of spins or orbitals brings, so the crystal may be unstable against one.", "The values with spin–orbit coupling rest on a further run, with no atom moved and the spins started along c. All the others leave it out.", "The hull is built from a list of measured and predicted phases of these elements, in the same method. Most of those were relaxed by a learned potential and then loosely by DFT, which in a few left the potential's cell as it was.", "In our tests the cohesive energies of 22 transition metals missed by 0.4 eV per atom on average, and a compound carries its elements' errors in proportion.", "The states at the Fermi level are averaged over about 0.1 eV.", "A label such as Sc1 counts that element's sites, in the structure's order.", "The formation energy is relative to hcp Sc (ferromagnetic in r²SCAN, unlike the real metal; the moments lower that metal by about 40 meV per Sc atom), fcc Ir and rhombohedral Sb.", "Our list of phases has no other structure of this formula, so none was compared."], "caution": "Some of these results are doubtful; see the notes after them.", "values": {"formation_energy_eV_per_atom": -0.884, "energy_above_hull_meV_per_atom": 5, "cohesive_energy_eV_per_atom": 4.93, "band_gap_eV": 0.0, "states_at_fermi_level_per_eV_per_atom": 0.57, "unenhanced_sommerfeld_coefficient_mJ_per_K2_per_mol_of_atoms": 1.34, "density_g_per_cm3": 5.81, "volume_Å3_per_atom": 22.41, "magnetic_order": "ferromagnetic", "kind_of_order_is_decided_in_this_method": false, "net_moment_μB_per_formula_unit": 3.17, "formation_energy_with_spin_orbit_eV_per_atom": -0.883, "band_gap_with_spin_orbit_eV": 0.0, "states_at_fermi_level_with_spin_orbit_per_eV_per_atom": 0.62, "dimensions_of_bonding": 3, "is_polar": false, "nearest_neighbours_Å": {"Sc–Ir": 2.69, "Sc–Sb": 2.99}, "neighbours": {"Sc1": "1 Ir at 3.02 Å, 4 Sb at 3.08 Å and 6 Sc (4 at 3.29 and 2 at 3.45 Å)", "Sc2": "2 Ir at 2.69 Å (94° apart), 2 Sb at 2.99 Å and 8 Sc (2 at 3.18, 4 at 3.29 and 2 at 3.45 Å)", "Ir": "9 Sc (6 at 2.69 and 3 at 3.02 Å) [tricapped trigonal prism]", "Sb": "9 Sc (3 at 2.99 and 6 at 3.08 Å)"}, "shortest_distances_of_other_pairs_Å": {"Ir–Ir": 3.95, "Sb–Sb": 3.95}, "lowest_mixture_of_other_formulas": [{"formula": "Sc2Sb", "space_group": "P4/nmm", "share_of_atoms": 0.381, "formation_energy_eV_per_atom": -0.899, "structure_is_from": "the Materials Project"}, {"formula": "Sc5IrSb2", "space_group": "Pnma", "share_of_atoms": 0.381, "formation_energy_eV_per_atom": -0.968, "structure_is_by_analogy": true}, {"formula": "Sc11Ir4", "space_group": "Fm-3m", "share_of_atoms": 0.238, "formation_energy_eV_per_atom": -0.746, "structure_is_from": "the Materials Project"}], "energy_above_that_mixture_meV_per_atom": 5}, "structure": {"cell": {"a": 7.682, "c": 3.946}, "sites": [["Sc", "3f", 0.3928, 0, 0], ["Sc", "3g", 0.7611, 0, 0.5], ["Ir", "1a", 0, 0, 0], ["Sb", "2d", "1/3", "2/3", 0.5]], "relaxed_in": "r²SCAN", "before_relaxation": {"source": "a calculated one, made by putting other elements into a structure from the Materials Project or the Crystallography Open Database and relaxing it with the learned potential PET-OMat", "space_group": "P-62m", "cell": {"a": 7.682, "c": 3.968}, "sites": [["Sc", "3f", 0.3912, 0, 0], ["Sc", "3g", 0.7604, 0, 0.5], ["Ir", "1a", 0, 0, 0], ["Sb", "2d", "1/3", "2/3", 0.5]]}}, "notes_on_the_results": {"notes": ["The relaxed crystal is itself among the listed phases, one from Alexandria.", "The magnetic order is undecided, since the lowest states are too close to rank with confidence. DFT often gives a metal weak moments that the real one lacks, so this one's may not be real."]}, "run_times": {"relaxation_and_ground_state": ["The learned potential PET-MAD, first guess at the structure, which DFT may not use (9 atoms): 15 s on 4 vCPUs (AMD EPYC).", "r²SCAN single point, 9 runs (9 atoms): from 15 s (250 k-points, light settings) to 83 s (250 k-points, spin-polarised, light settings) on 4 vCPUs (AMD EPYC), summing to 7.8 min.", "r²SCAN single point, 4 runs (spin-polarised): from 21 s (18 atoms, 5×5×5 k-mesh, light settings) to 68 s (9 atoms, 637 k-points) on 16 vCPUs, summing to 3.0 min.", "r²SCAN relaxation, 4 runs (spin-polarised): from 45 s (9 atoms, 250 k-points, 5 steps) to 2.9 min (18 atoms, 120 k-points, 6 steps) on 16 vCPUs, summing to 7.2 min.", "r²SCAN single point with band energies (9 atoms, 624 k-points, bands at 128 k-points, spin-polarised): 52 s on 16 vCPUs (AMD EPYC).", "r²SCAN single point with density of states (9 atoms, 128 k-points, 1,024-point k-mesh for the density of states, spin-polarised): 22 s on 16 vCPUs (AMD EPYC).", "r²SCAN+SOC single point with density of states (9 atoms, 128 k-points, 1,024-point k-mesh for the density of states): 1.9 min on 16 vCPUs (AMD EPYC).", "Together these used 4.1 vCPU-hours."]}}